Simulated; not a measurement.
{"series": "Co(CO)2*, on the clean faces of conductors", "what_changes": "the face", "about": "These values are gathered from the members' own records, and the series may have further members that aren't given here. A pair of members is compared in the methods that have both. The methods disagree on it if two put it in opposite orders, each by more than any stated margin, and it's otherwise too close to tell if one is within that margin. Signs are counted likewise. A percentage is null where the mean size is within the margin. Agreement between methods doesn't show that they're right.", "quantities": [{"quantity": "the energy of Co(solid) + 2 CH4(g) + 2 H2O(g) → Co(CO)2* + 6 H2(g), in eV", "methods_and_checks": ["Plane-wave PAW DFT. rev-vdW-DF2 made the structures and vibrations, from starts that learned potentials proposed, and r²SCAN+rVV10, optB88-vdW and RPBE are single points on those structures. optB88-vdW is close kin to rev-vdW-DF2, so their agreement shows little, and RPBE has no dispersion, so it binds large fragments too weakly. A star marks what is adsorbed. Each fragment is alone in its cell on a clean face, where a film that grows is crowded and rough. Energies are electronic, with no zero-point energy unless they say so. Against 9 binding energies of H, O and small molecules on Ru, Rh and Ir, derived from measurements, the mean absolute error was 0.33 eV (29% of the mean size) in rev-vdW-DF2, 0.49 (43%) in r²SCAN+rVV10, 0.33 (29%) in optB88-vdW and 0.29 (25%) in RPBE. In rev-vdW-DF2, all of them were too strong. RPBE's error is mostly that of NH₃ and two alkanes, which it binds too weakly or not at all. In rev-vdW-DF2, 7 differences between them of over 0.2 eV (0.61 on average) were 25% off, and 100% had the right sign. So rev-vdW-DF2 missed our pass mark (0.2 eV and 25%, with differences under 50% off and 85% right in sign). Trends between faces are barely tested. No measured case had a halogen, a precursor or a large ligand, or was on Mo or a compound. In all 26 whole reactions that were checked against tabulated enthalpies (of metal halides, carbonyls and RuO₄), all four methods put the way from the gaseous precursor to the film too far uphill, by a mean 1.6 to 1.9 eV a molecule (47% to 57% of the mean size). Their spread doesn't show this error, and how it's shared among the steps is unknown."], "members": [{"member": "Co(0001)", "rev-vdW-DF2": 2.86, "r²SCAN+rVV10": 3.61, "optB88-vdW": 2.74, "RPBE": 3.94}, {"member": "CoAl(110)", "note": "It has a ligand that touches its Co only by another atom than the usual C, which is 2.47 Å away. It has a moment, but r²SCAN+rVV10 would make the whole slab a magnet. So that method ran without spin, and its energy includes rev-vdW-DF2's change with spin, of -0.15 eV. The solid metal has r²SCAN+rVV10's own change with spin, which is larger than rev-vdW-DF2's. So no energy against it is given in that method where the surface takes rev-vdW-DF2's.", "rev-vdW-DF2": 2.25, "optB88-vdW": 2.16, "RPBE": 3.02}, {"member": "CoSi(100)", "rev-vdW-DF2": 2.27, "r²SCAN+rVV10": 2.95, "optB88-vdW": 2.09, "RPBE": 2.93}, {"member": "CoSi₂(110)", "note": "In DFT 1 of its 5 starts didn't stay whole, and the lowest of those became Co(CO)* + CO*, so this minimum may be a high and short-lived one, whose energy is no guide to how strongly the face binds it.", "rev-vdW-DF2": 2.44, "r²SCAN+rVV10": 2.98, "optB88-vdW": 2.24, "RPBE": 2.95}, {"member": "CoSi₂(111)", "rev-vdW-DF2": 2.12, "r²SCAN+rVV10": 2.65, "optB88-vdW": 2.06, "RPBE": 2.75}], "agreement": {"margin": 0.05, "all methods but RPBE": {"on_each_member's_sign": {"agree": 5, "disagree": 0}, "on_each_pair's_order": {"agree": 7, "disagree": 0, "too_close_to_tell": 3}}, "all methods": {"on_each_member's_sign": {"agree": 5, "disagree": 0}, "on_each_pair's_order": {"agree": 6, "disagree": 1, "too_close_to_tell": 3}}, "optB88-vdW against rev-vdW-DF2": {"on_each_member's_sign": {"agree": 5, "disagree": 0}, "on_each_pair's_order": {"agree": 8, "disagree": 0, "too_close_to_tell": 2}, "mean_difference": -0.13, "mean_absolute_difference_as_percent_of_the_mean_size": 5.4, "mean_absolute_difference_in_changes_between_members_as_percent_of_their_mean_size": 22.2}, "r²SCAN+rVV10 against rev-vdW-DF2": {"on_each_member's_sign": {"agree": 4, "disagree": 0}, "on_each_pair's_order": {"agree": 5, "disagree": 0, "too_close_to_tell": 1}, "mean_difference": 0.625, "mean_absolute_difference_as_percent_of_the_mean_size": 25.8, "mean_absolute_difference_in_changes_between_members_as_percent_of_their_mean_size": 33.5}, "RPBE against rev-vdW-DF2": {"on_each_member's_sign": {"agree": 5, "disagree": 0}, "on_each_pair's_order": {"agree": 7, "disagree": 1, "too_close_to_tell": 2}, "mean_difference": 0.73, "mean_absolute_difference_as_percent_of_the_mean_size": 30.6, "mean_absolute_difference_in_changes_between_members_as_percent_of_their_mean_size": 76.6}}}]}